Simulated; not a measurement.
{"formula": "Ca2AlTaO6", "space_group": "I4/m", "property": "refractive index and optical absorption", "method": {"name": "r²SCAN by independent particles, moved to HSE06's gap, without excitons, local fields, phonons or spin–orbit coupling", "program": "dft", "known_error": "In our tests on 54 crystals with direct gaps over 1.2 eV, it missed the refractive index measured below the gap by 3% on average, while Abbe numbers were about a quarter too high, and absorption near the edge was often only half the measured."}, "notes": ["The onsets share the error of HSE06's gap. In our tests on 35 oxides of early transition metals to which it gave over 4 eV, HSE06's gap was always wider than the measured one, mostly an edge of absorption, by 1.0 eV on average.", "The remaining notes are on the crystal's structure and ground state.", "In a wide-gap oxide of Ti, V, Nb, Ta, Mo or W, the gap in r²SCAN is typically 0 to 15% below the measured edge of absorption, by our tests.", "With spin–orbit coupling a gap in r²SCAN is usually too narrow, so it needn't be nearer the real one than the gap without."], "caution": "Some of these results are doubtful; see the notes after them.", "values": {"refractive_index_at_long_wavelengths": 1.97, "electronic_permittivity": 3.89, "refractive_index_at_589_nm": 2.01, "refractive_index_at_589_nm_by_polarisation": {"across c": 2.0, "along c": 2.02}, "birefringence_at_long_wavelengths": 0.024, "birefringence_at_589_nm": 0.025, "abbe_number": 39, "onset_of_direct_absorption_at_1_per_μm_eV": 5.76, "onset_above_band_gap_eV": 0.15, "onset_of_direct_absorption_at_10_per_μm_eV": 6.2, "direct_absorption_at_589_nm_per_μm": 0, "efficiency_of_an_ideal_solar_cell_0.5_μm_thick_by_direct_absorption_percent": 0.0}, "structure": {"cell": {"a": 5.36, "c": 7.723}, "sites": [["Ca", "4d", 0, 0.5, 0.25], ["Al", "2a", 0, 0, 0], ["Ta", "2b", 0, 0, 0.5], ["O", "4e", 0, 0, 0.2448], ["O", "8h", 0.1916, 0.2986, 0]], "relaxed_in": "r²SCAN", "starting_structure": "a calculated one, made by putting other elements into a structure from the Materials Project or the Crystallography Open Database and relaxing it with the learned potential PET-OMat"}, "ground_state": {"method": "r²SCAN", "program": "dft", "energy_above_hull_meV_per_atom": 15, "magnetic_order": "none"}, "notes_on_the_results": {"notes": ["Every transition is moved up by 1.08 eV, which makes the least direct gap 5.65 eV, as in HSE06. The band gap in HSE06 is 5.61 eV, and without phonons nothing is absorbed between the two.", "The transition across r²SCAN's least direct gap, at Γ, is forbidden or nearly so: its Kane energy 2|p|²/m is under 0.01 eV. The first transition at that point whose mean Kane energy is 1 eV or more lies 0.53 eV higher.", "Some polarisation reaches 1 per μm at 5.72 eV, and at 5.82 eV all of them do, a spread of 0.10 eV. By axis, it is first reached at 5.82 eV across c and 5.72 eV along c.", "Up to 13 eV, the mean ε₂, smoothed by 0.1 eV, has peaks of 7.8 at 6.9 eV, 4.4 at 9.7 eV and 4.1 at 12.2 eV.", "Spin–orbit coupling, which is left out, narrows the least direct gap by 0.09 eV, and may move the onsets by as much.", "The remaining notes are on the crystal's structure and ground state.", "The crystal lies 15 meV per atom above another structure of this formula, one from OQMD in space group P2_1/c."]}, "run_times": {"this_property": ["HSE06 single point with band energies (10 atoms, 4×4×4 k-mesh, bands at 1 k-point): 7 s on 16 vCPUs (Intel Xeon 6975P-C).", "r²SCAN single point with independent-particle optics (10 atoms, 144 k-points, 36-point k-mesh for the optics, 78 bands, k·p interpolation between the k-points): 15 s on 4 vCPUs (AMD EPYC).", "r²SCAN single point with independent-particle optics (10 atoms, 144 k-points, 1 k-point for the optics, 33 empty bands): 4 s on 4 vCPUs (AMD EPYC).", "Together these used 3.1 vCPU-minutes."]}}